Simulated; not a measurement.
{"formula": "Sr3Co2Sn7", "space_group": "Cmmm", "property": "electric field gradients and quadrupole couplings", "method": {"name": "r²SCAN", "program": "dft", "known_error": "In our tests on 74 crystals, none a known magnet or with a U, 83 quadrupole couplings lay typically 10% from the measured ones, but small ones can be far off, and in four salts with nearly degenerate d orbitals Fe's Mössbauer splittings were mostly 1.6 to 3 times too large."}, "notes": ["The gradients are for atoms at rest. Vzz is the tensor's principal value of largest size. A coupling is the size of eQVzz/h, for the isotope's tabulated quadrupole moment Q (Stone, IAEA, INDC(NDS)-0833, 2021). A site's number counts its element's sites in the structure's order.", "Spin–orbit coupling is left out, which can move the gradients at and beside Sn. In our tests it moved some heavy elements' by next to nothing, and Bi's in Bi₂Se₃ by over half.", "The gradients are those of the magnetic state, whose order, uneven filling of the orbitals or slight distortion can give a site a gradient or an asymmetry that the structure's symmetry forbids. Where it makes a site's atoms differ, the largest is given. An NQR line leaves out the hyperfine field of that order, which would split it.", "The remaining notes are on the crystal's structure and ground state.", "r²SCAN puts the magnetic metals Cr, Fe and Co too low in energy beside many of their compounds, so one that has been made can seem unstable, most of all where that element is among its competing phases. r²SCAN puts grey tin, the reference for Sn, about 0.1 eV per atom too far below white tin, the metal (against the real difference in Mehl et al., arXiv:2010.07168). So a metal's formation energy can be about 0.1 eV too high for each Sn atom, as our fit to measured intermetallics also finds, with a wide scatter. That changes its energy above the hull only where elemental Sn is a competing phase.", "r²SCAN can give a metal moments that are too large, or that the real one lacks, and can choose the wrong order."], "caution": "Some of these results are doubtful; see the notes after them.", "values": {"sites": {"Sr1": {"Vzz_1e21_V_per_m2": -0.89, "asymmetry": 0.39, "isotope": "87Sr", "quadrupole_coupling_size_MHz": 6.53, "highest_NQR_line_MHz": 1.08}, "Sr2": {"Vzz_1e21_V_per_m2": 1.11, "asymmetry": 0.81, "isotope": "87Sr", "quadrupole_coupling_size_MHz": 8.15, "highest_NQR_line_MHz": 1.28}, "Co": {"Vzz_1e21_V_per_m2": 3.36, "asymmetry": 0.15, "Vzz_axis": "along c", "isotope": "59Co", "quadrupole_coupling_size_MHz": 34.1, "highest_NQR_line_MHz": 7.3}, "Sn1": {"Vzz_1e21_V_per_m2": 11.2, "asymmetry": 0.18}, "Sn2": {"Vzz_1e21_V_per_m2": 13.3, "asymmetry": 0.05}, "Sn3": {"Vzz_1e21_V_per_m2": 23.3, "asymmetry": 0.54}, "Sn4": {"Vzz_1e21_V_per_m2": 23.4, "asymmetry": 0.33}}}, "structure": {"cell": {"a": 4.669, "b": 27.87, "c": 4.725}, "sites": [["Sr", "2a", 0, 0, 0], ["Sr", "4j", 0, 0.3156, 0.5], ["Co", "4i", 0, 0.1272, 0], ["Sn", "2c", 0.5, 0, 0.5], ["Sn", "4i", 0, 0.2171, 0], ["Sn", "4i", 0, 0.4088, 0], ["Sn", "4j", 0, 0.0892, 0.5]], "relaxed_in": "r²SCAN", "starting_structure": "a calculated one from the Alexandria database"}, "ground_state": {"method": "r²SCAN", "program": "dft", "energy_above_hull_meV_per_atom": 92, "magnetic_order": "antiferromagnetic"}, "notes_on_the_results": {"notes": ["By Löwdin's projections, Co's d orbitals hold 7.99 electrons, and dxy + dx²−y² − (dxz + dyz)/2 − dz² is +0.12, with z along the axis of Vzz. These counts move charge from anions to cations, so they compare only between sites with like neighbours, and to about 0.03 electron. A positive imbalance makes Vzz more positive, but uneven p orbitals, which aren't counted, often outweigh it.", "At Sr1, Sr2, Sn1, Sn2, Sn3 and Sn4, a coarser mesh of k-points may change the gradient by up to a quarter, or by 0.04 × 10²¹ V/m² where it is small.", "Where the asymmetry is near 1, Vzz's sign and axis say little."]}, "run_times": {"this_property": ["r²SCAN single point with electric field gradients, 2 runs (24 atoms, spin-polarised): 67 s (144 k-points) and 2.2 min (360 k-points) on 16 vCPUs (AMD EPYC).", "r²SCAN single point (24 atoms, 240 k-points, spin-polarised): 1.9 min on 16 vCPUs (AMD EPYC).", "Together these used 85 vCPU-minutes."]}}